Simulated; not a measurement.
{"formula": "HfNb2B6", "space_group": "P6/mmm", "property": "optical response and colour of a metal", "method": {"name": "r²SCAN", "program": "dft", "known_error": "In our tests on 21 metals, its reflectance near 633 nm missed the measured one by 4 percentage points in the median, but by 19 to 28 in copper, TiN and AuAl₂, and in an earlier test by 38 in VN."}, "notes": ["The spectrum is that of independent particles, without local fields or spin–orbit coupling. The free electrons' damping isn't calculated, but taken as 0.1 eV. The transitions between bands are smeared by 0.1 eV, and their lifetimes, which would smooth peaks and dips, are left out.", "A reflectance is a flat surface's at normal incidence, and the colour is that of its mirror reflection in daylight. They and ε are means over polarisations. The film is free-standing and has that mean ε, and the sunlight is AM1.5G. The sphere is far smaller than the wavelength, and a value for a range is a mean over photon energy. The dip is the lowest clear local minimum from 390 to 750 nm, and its place is only rough.", "The lowest plasmon is taken as the first energy at which ε₁ rises through zero with an ε₂ under 2, or under 5 if that zero is sharp. The strongest peak of energy loss can lie far higher. Over 8 eV ε₁ often grazes zero, so the plasmon can be many eV wide, and another zero could have counted. Its energy hasn't been tested against measurement."], "values": {"unscreened_plasma_energy_of_free_electrons_eV": 7.13, "least_unscreened_plasma_energy_over_polarisations_eV": 7.03, "polarisation_of_plasmon_and_onset": "none, as they are those of the mean ε", "lowest_plasmon_eV": 23.33, "interband_onset_eV": null, "reflectance_percent": {"450 nm": 42, "550 nm": 58, "633 nm": 67, "650 nm": 68}, "permittivity_at_633_nm": {"ε1": -11, "ε2": 14}, "dip_in_reflectance": {"wavelength_nm": 410, "reflectance_percent": 38}, "interband_ε2": {"0.5 eV": 80, "0.75 eV": 37, "1 eV": 28, "1.25 eV": 23, "1.5 eV": 20, "2 eV": 13, "3 eV": 9.5, "5 eV": 9.5}, "plasmonic_quality_−ε1/ε2_at_633_nm": 0.76, "colour_CIELAB": {"L*": 81, "a*": 2, "b*": 16, "C*": 16}, "sunlight_absorbed_by_an_opaque_piece_percent": 32, "daylight_through_a_10_nm_film_percent": 34, "width_of_hyperbolic_range_eV": 0.0, "absorption_of_a_small_sphere_in_water_um2_per_um3": {"400 to 700 nm": 22, "700 to 1350 nm": 3.7}, "mean_interband_ε2_from_800_to_2500_nm": 33}, "structure": {"cell": {"a": 5.393, "c": 3.371}, "sites": [["Hf", "1a", 0, 0, 0], ["Nb", "2c", "1/3", "2/3", 0], ["B", "6k", 0.3345, 0, 0.5]], "relaxed_in": "r²SCAN", "starting_structure": "a calculated one from the Alexandria database"}, "ground_state": {"method": "r²SCAN", "program": "dft", "energy_above_hull_meV_per_atom": 5, "magnetic_order": "none"}, "notes_on_the_results": {"notes": ["The free electrons' plasma energy is 7.13 eV (7.0 across c and 7.3 along c). The mean ε₁ first rises through zero at 2.79 eV, but with an ε₂ of 9.3 that is too damped to count as a plasmon. The lowest zero that is sharp, or has little loss, is the plasmon at 23.33 eV.", "Up to 8 eV, the mean ε₂ of the transitions between bands has a local peak of 12 at 3.6 eV. It is already over 1 at 0.3 eV, the lowest energy that is looked at, so no onset is given. A clear window, in which it stays under 1 just above the plasmon, is looked for only where the plasmon lies under 5 eV.", "Between 0.5 and 5 eV, a small sphere of it in water absorbs with its most prominent peak at 2.72 eV, where its cross-section for each volume is 28 μm² per μm³ and ε is 0.06 + 8.6i for the polarisation that absorbs most. By 5 eV that cross-section has risen further, to 41. The sphere's plasmon needs ε₁ near −3.5 and a small ε₂.", "From 5.49 eV to 6.53 eV, ε₁ is negative for one polarisation and positive for another, and that is the widest of several such stretches. But to count as hyperbolic it has to be larger in size than ε₂ in both, and no such range is 0.05 eV wide. Within that stretch it comes nearest at 6.09 eV, where ε is 2.2 + 10i across c and −2.0 + 9.3i along c."]}, "run_times": {"this_property": ["r²SCAN single point with independent-particle optics (9 atoms, 832 k-points, 45 empty bands, k·p interpolation between the k-points): 13 min on 4 vCPUs (AMD EPYC)."]}}